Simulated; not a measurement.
{"material": "amorphous SiO₂/largely crystalline HfO₂ with an oxide layer of 75% Ta and 25% V", "family": "dipole layers between amorphous silica and largely crystalline hafnia", "design": {"dopant": "Ta", "codopant": "V", "share": 25}, "added_cations_1e14_per_cm2": {"Ta": 5.44, "V": 1.81}, "method": "Learned potentials made this structure. NEP89 quenched the two films, and PET-MAD relaxed them, and then, with every mass set to 25 u, melted the middle of the stack at 5000 K, held it at 3200 K for 4.5 ps, cooled it to 1400 K in 9 ps and then to 100 K, and relaxed it. r²SCAN at 500 eV (PAW, Γ point, dipole correction) then relaxed it for up to 12 steps, towards 0.12 eV/Å. Atoms tagged 0 stayed where the potentials put them, and those tagged 2 moved as one body. The undoped stacks' and crystalline oxides' values were calculated beforehand in the DFT code, with the same PAW files. A threshold shift is the vacuum step of a blank, which is the same stack with a layer of HfO₂, less this stack's.", "check_against_measurements": "This method missed its check: for six elements, differences between mean shifts were 0.32 V off, where 0.25 was allowed and predicting no change gives 0.44. That supports a large change's direction, and not its size. The other quantities are unchecked. No measured shift was compared for V.", "limits": "There is no silicon channel, gate metal or fixed charge, and the layer was put at the interface by hand. The potentials have no explicit long-range electrostatics. PET-MAD's energies favour large dipoles more than r²SCAN's do, so it probably exaggerates differences between layers. The slab's free faces can set its gap. The melt's height is fixed by an assumed volume for each oxide, which the added thickness mostly repeats.", "note": "This is one small glass. Its step scatters from glass to glass by 0.6 to 1.2 V, depending on the layer, so only the mean of many is a prediction. A state's shares are as the DFT code divides it among the atoms, and another division would give other shares.", "zero_of_the_shifts": "The blank only adds HfO₂ to HfO₂, which should shift nothing, yet its vacuum step lies 0.26 ± 0.05 V from that of the stack with no layer, for an unknown cause. So the zero of these shifts is unsure by about that much, and those from the blank were mostly more negative than the measured ones. This layer's mean shift is negative from the blank and positive from the stack with no layer, so the calculation doesn't show which way it moves a threshold.", "threshold_shift_of_all_cells_V": {"mean": -0.199, "standard_error": 0.051, "cells": 126, "mean_from_the_stack_with_no_layer": 0.058}, "r2SCAN": {"vacuum_step_hafnia_less_silica_eV": 0.227, "slab_gap_eV": 2.386, "highest_filled_state_shares": {"O": 0.95, "Si": 0.0, "Hf": 0.05, "Ta": 0.0, "V": 0.0}, "lowest_empty_state_shares": {"O": 0.23, "Si": 0.0, "Hf": 0.01, "Ta": 0.03, "V": 0.73}, "threshold_shift_V": -1.688, "largest_force_left_eV_per_angstrom": 0.076, "dopants": {"Ta": {"effective_coordination_number": 5.31, "oxygen_bond_angstrom": 1.957, "share_of_its_oxygens_on_Si": 0.17, "share_of_its_oxygens_on_Hf": 0.6}, "V": {"effective_coordination_number": 3.67, "oxygen_bond_angstrom": 1.709, "share_of_its_oxygens_on_Si": 0.0, "share_of_its_oxygens_on_Hf": 0.25}}, "Si_O_Si_bridges": 44, "oxygens_on_one_Si": 6, "O_O_bonds": 0}, "structure_from_the_learned_potentials": {"cell_angstrom": [10.5, 10.5, 30.0], "elements": "O Si O O O O O O O O O O O Si Si Si O O Si Si O O O O Si Si O Si Si O Si O Si O O O O Si O Si Si O O O Si O O O O O Si O O O O O O O Si O Si O Si O O Si Si Si Si O O O Hf O O Hf Hf O O O O O O O O O O O O Hf O O O Hf O Hf O O O O O O Hf O Hf O O Hf Hf Hf O O Hf O O O Hf Hf O O O O Hf O Hf Hf O Hf O Hf O Hf O O Hf Hf O O O Hf O O O Hf Ta Ta O O O Ta O Ta O O O O Ta O O O V O O O O O O V O O O Ta", "tags": "0110011100010000110011011111000110010011100000101001011000011110001100111112112222211121222111121121222111221121222211221121212211222112221112121111111111111111111111111111", "positions_angstrom": [[9.02, 7.674, 6.176], [7.103, 0.223, 11.764], [1.999, 9.736, 10.198], [6.569, 7.898, 8.786], [5.704, 0.952, 7.828], [2.354, 9.212, 12.883], [4.7, 5.203, 12.81], [3.544, 2.729, 12.059], [7.184, 9.766, 6.238], [5.627, 4.313, 5.61], [6.888, 3.154, 7.494], [1.023, 3.552, 11.757], [9.786, 10.264, 6.136], [10.114, 6.482, 6.514], [3.222, 9.884, 6.456], [6.782, 3.162, 5.866], [8.792, 8.212, 13.131], [3.498, 5.179, 10.21], [4.653, 4.762, 6.876], [9.652, 3.538, 6.15], [5.79, 6.235, 10.562], [0.39, 8.19, 11.54], [3.261, 10.345, 8.008], [5.974, 2.845, 9.829], [4.586, 5.569, 11.335], [2.385, 6.35, 9.91], [2.282, 1.733, 10.022], [9.485, 7.475, 11.907], [9.175, 4.836, 8.772], [6.327, 1.685, 5.376], [5.993, 0.391, 6.304], [7.1, 9.794, 10.46], [2.395, 0.148, 13.639], [0.166, 2.249, 6.009], [3.303, 5.57, 6.451], [9.822, 5.864, 12.179], [5.41, 5.811, 7.841], [2.508, 6.942, 6.868], [9.405, 8.108, 15.544], [6.843, 2.6, 11.162], [7.818, 8.675, 9.512], [2.224, 7.022, 8.461], [3.272, 8.268, 6.376], [9.987, 6.098, 8.106], [8.67, 9.215, 6.666], [1.891, 0.118, 5.835], [8.61, 7.677, 10.52], [4.352, 3.371, 7.712], [5.425, 2.843, 13.951], [10.084, 5.055, 5.704], [0.534, 0.724, 6.538], [9.544, 4.155, 10.188], [1.067, 7.062, 6.156], [1.999, 0.097, 15.185], [7.009, 3.916, 12.0], [8.748, 9.251, 8.288], [8.274, 3.358, 5.294], [9.363, 3.619, 7.734], [5.638, 2.512, 8.301], [1.561, 1.158, 12.638], [4.612, 1.915, 12.971], [2.872, 7.444, 11.023], [0.097, 4.778, 11.233], [4.597, 10.316, 5.736], [0.81, 0.624, 8.168], [6.348, 6.304, 9.041], [2.047, 2.289, 11.564], [1.887, 8.714, 11.434], [2.168, 0.381, 9.058], [7.698, 5.417, 9.036], [8.043, 1.511, 11.281], [1.004, 5.706, 10.286], [7.249, 7.762, 19.387], [0.481, 1.104, 20.477], [6.887, 8.588, 21.092], [1.949, 0.802, 24.273], [5.651, 10.014, 17.0], [0.221, 9.095, 21.098], [3.698, 7.201, 24.704], [3.698, 10.008, 24.645], [7.197, 10.01, 24.653], [7.2, 1.952, 24.703], [3.698, 4.759, 24.65], [9.272, 4.25, 18.717], [7.211, 3.663, 21.098], [1.001, 6.521, 20.447], [8.938, 4.806, 22.697], [8.905, 9.081, 19.243], [8.947, 7.527, 22.889], [8.947, 0.805, 24.275], [5.447, 10.054, 22.691], [7.596, 2.696, 16.833], [3.692, 9.019, 21.074], [2.116, 10.207, 20.547], [0.011, 3.766, 20.927], [1.948, 6.053, 24.277], [3.955, 0.601, 13.565], [3.712, 3.447, 20.981], [8.937, 10.054, 22.691], [6.01, 9.338, 18.886], [7.196, 4.761, 24.658], [5.447, 4.805, 22.696], [5.449, 0.804, 24.277], [10.458, 5.535, 15.766], [5.437, 4.639, 20.476], [3.957, 5.979, 20.548], [3.698, 1.949, 24.703], [0.199, 3.39, 23.177], [8.93, 4.282, 16.626], [0.15, 2.678, 19.093], [1.946, 4.801, 22.695], [7.194, 0.748, 20.798], [3.7, 8.639, 23.174], [1.949, 2.275, 22.885], [5.448, 7.526, 22.892], [1.946, 10.05, 22.69], [2.288, 5.024, 20.569], [8.722, 4.87, 20.555], [0.196, 10.009, 24.643], [0.199, 7.201, 24.703], [9.076, 1.327, 18.836], [6.351, 8.442, 15.489], [0.199, 8.638, 23.173], [0.002, 10.236, 17.032], [7.198, 3.395, 23.18], [8.976, 1.083, 16.791], [7.2, 7.203, 24.705], [3.699, 3.39, 23.177], [8.995, 6.855, 20.267], [5.495, 10.273, 20.602], [0.2, 1.95, 24.702], [8.947, 6.055, 24.28], [5.451, 2.277, 22.891], [6.869, 5.853, 19.818], [9.053, 0.154, 20.518], [5.449, 6.054, 24.281], [8.948, 2.278, 22.889], [0.197, 4.759, 24.648], [4.093, 6.545, 15.746], [3.617, 2.42, 18.94], [3.755, 0.919, 20.342], [1.948, 7.524, 22.887], [5.591, 1.052, 15.728], [7.198, 8.644, 23.177], [8.093, 9.283, 14.689], [1.801, 10.044, 17.05], [5.291, 1.218, 18.171], [1.665, 7.972, 16.296], [3.688, 2.841, 16.86], [0.051, 7.845, 19.606], [6.724, 6.291, 14.153], [5.498, 2.652, 16.695], [1.96, 3.656, 19.055], [3.718, 9.203, 17.124], [8.231, 4.031, 14.624], [5.24, 3.678, 18.713], [6.61, 4.445, 13.89], [5.394, 7.174, 17.768], [5.823, 4.508, 15.764], [7.716, 6.026, 16.906], [3.63, 7.291, 17.2], [1.551, 9.024, 18.902], [10.263, 2.733, 16.935], [9.041, 0.342, 14.785], [7.031, 10.064, 13.18], [5.774, 1.378, 11.83], [2.148, 0.995, 18.224], [0.126, 7.144, 16.237], [2.785, 6.331, 18.171], [10.232, 7.04, 17.882], [7.668, 10.024, 16.686], [6.137, 6.536, 16.016]]}, "structure_after_r2SCAN": {"cell_angstrom": [10.5, 10.5, 30.0], "elements": "O Si O O O O O O O O O O O Si Si Si O O Si Si O O O O Si Si O Si Si O Si O Si O O O O Si O Si Si O O O Si O O O O O Si O O O O O O O Si O Si O Si O O Si Si Si Si O O O Hf O O Hf Hf O O O O O O O O O O O O Hf O O O Hf O Hf O O O O O O Hf O Hf O O Hf Hf Hf O O Hf O O O Hf Hf O O O O Hf O Hf Hf O Hf O Hf O Hf O O Hf Hf O O O Hf O O O Hf Ta Ta O O O Ta O Ta O O O O Ta O O O V O O O O O O V O O O Ta", "tags": "0110011100010000110011011111000110010011100000101001011000011110001100111112112222211121222111121121222111221121222211221121212211222112221112121111111111111111111111111111", "positions_angstrom": [[9.02, 7.674, 6.176], [7.154, 0.231, 11.733], [2.009, 9.737, 10.186], [6.569, 7.898, 8.786], [5.704, 0.952, 7.828], [2.363, 9.202, 12.864], [4.718, 5.154, 12.793], [3.593, 2.714, 12.001], [7.184, 9.766, 6.238], [5.627, 4.313, 5.61], [6.888, 3.154, 7.494], [1.063, 3.549, 11.729], [9.786, 10.264, 6.136], [10.114, 6.482, 6.514], [3.222, 9.884, 6.456], [6.782, 3.162, 5.866], [8.784, 8.215, 13.049], [3.519, 5.173, 10.186], [4.653, 4.762, 6.876], [9.652, 3.538, 6.15], [5.788, 6.238, 10.554], [0.402, 8.184, 11.496], [3.261, 10.345, 8.008], [5.973, 2.868, 9.814], [4.61, 5.521, 11.323], [2.402, 6.345, 9.908], [2.304, 1.741, 9.988], [9.505, 7.459, 11.865], [9.175, 4.836, 8.772], [6.327, 1.685, 5.376], [5.993, 0.391, 6.304], [7.128, 9.763, 10.462], [2.437, 0.148, 13.59], [0.166, 2.249, 6.009], [3.303, 5.57, 6.451], [9.853, 5.858, 12.161], [5.41, 5.811, 7.841], [2.508, 6.942, 6.868], [9.5, 8.099, 15.423], [6.881, 2.596, 11.117], [7.832, 8.652, 9.509], [2.224, 7.022, 8.461], [3.272, 8.268, 6.376], [9.987, 6.098, 8.106], [8.67, 9.215, 6.666], [1.891, 0.118, 5.835], [8.645, 7.632, 10.465], [4.352, 3.371, 7.712], [5.52, 2.806, 13.854], [10.084, 5.055, 5.704], [0.534, 0.724, 6.538], [9.566, 4.152, 10.175], [1.067, 7.062, 6.156], [2.047, 0.135, 15.129], [7.076, 3.92, 11.924], [8.748, 9.251, 8.288], [8.274, 3.358, 5.294], [9.363, 3.619, 7.734], [5.638, 2.512, 8.301], [1.602, 1.153, 12.591], [4.663, 1.896, 12.908], [2.883, 7.448, 11.004], [0.124, 4.77, 11.222], [4.597, 10.316, 5.736], [0.81, 0.624, 8.168], [6.348, 6.304, 9.041], [2.086, 2.292, 11.537], [1.897, 8.707, 11.418], [2.168, 0.381, 9.058], [7.698, 5.417, 9.036], [8.082, 1.507, 11.202], [1.022, 5.691, 10.26], [7.332, 7.763, 19.3], [0.565, 1.09, 20.38], [6.978, 8.588, 20.994], [2.023, 0.796, 24.171], [5.717, 9.996, 16.912], [0.302, 9.074, 20.989], [3.772, 7.195, 24.603], [3.772, 10.002, 24.544], [7.271, 10.004, 24.551], [7.274, 1.945, 24.602], [3.773, 4.752, 24.549], [9.351, 4.251, 18.618], [7.286, 3.667, 20.995], [1.081, 6.503, 20.304], [9.013, 4.799, 22.595], [8.986, 9.078, 19.133], [9.022, 7.52, 22.787], [9.022, 0.798, 24.174], [5.521, 10.047, 22.59], [7.696, 2.699, 16.734], [3.771, 9.007, 20.966], [2.201, 10.185, 20.468], [0.088, 3.761, 20.826], [2.023, 6.046, 24.176], [4.002, 0.576, 13.479], [3.796, 3.432, 20.871], [9.012, 10.047, 22.589], [6.082, 9.314, 18.783], [7.271, 4.754, 24.557], [5.522, 4.798, 22.594], [5.524, 0.797, 24.175], [10.557, 5.524, 15.652], [5.512, 4.645, 20.386], [4.001, 5.954, 20.402], [3.773, 1.943, 24.601], [0.274, 3.383, 23.075], [9.034, 4.281, 16.547], [0.229, 2.674, 19.008], [2.02, 4.794, 22.593], [7.269, 0.743, 20.687], [3.775, 8.632, 23.072], [2.024, 2.268, 22.784], [5.523, 7.52, 22.79], [2.02, 10.043, 22.588], [2.343, 4.997, 20.483], [8.795, 4.865, 20.459], [0.271, 10.002, 24.541], [0.274, 7.195, 24.601], [9.161, 1.321, 18.748], [6.446, 8.426, 15.404], [0.273, 8.632, 23.071], [0.07, 10.206, 16.966], [7.273, 3.388, 23.078], [9.075, 1.084, 16.706], [7.274, 7.196, 24.604], [3.774, 3.383, 23.075], [9.075, 6.845, 20.148], [5.572, 10.27, 20.5], [0.275, 1.943, 24.6], [9.022, 6.049, 24.178], [5.525, 2.27, 22.789], [6.934, 5.857, 19.716], [9.124, 0.141, 20.422], [5.524, 6.048, 24.179], [9.023, 2.271, 22.787], [0.272, 4.753, 24.546], [4.184, 6.536, 15.563], [3.695, 2.419, 18.864], [3.823, 0.904, 20.25], [2.023, 7.517, 22.786], [5.668, 1.049, 15.662], [7.272, 8.637, 23.075], [8.176, 9.302, 14.644], [1.872, 10.039, 16.985], [5.364, 1.183, 18.101], [1.763, 7.961, 16.148], [3.786, 2.853, 16.775], [0.127, 7.84, 19.494], [6.795, 6.265, 14.053], [5.594, 2.641, 16.661], [2.035, 3.64, 18.96], [3.792, 9.191, 16.979], [8.334, 4.006, 14.526], [5.351, 3.635, 18.631], [6.702, 4.42, 13.834], [5.422, 7.164, 17.621], [5.91, 4.486, 15.685], [7.799, 6.012, 16.805], [3.664, 7.276, 17.004], [1.649, 9.004, 18.796], [10.356, 2.724, 16.84], [9.161, 0.348, 14.712], [7.096, 10.134, 13.171], [5.812, 1.355, 11.753], [2.239, 1.001, 18.109], [0.222, 7.132, 16.115], [2.831, 6.299, 17.96], [10.321, 7.049, 17.754], [7.745, 10.03, 16.585], [6.214, 6.526, 15.924]]}, "run_times": ["melt and quench of 2 cells with the learned potential PET-MAD, 64 runs (172 atoms): 2,149 to 5,078 s each on 4 vCPUs (AMD EPYC, Intel Xeon).", "r²SCAN relaxation, 128 runs (172 atoms): 144 to 738 s each on 16 vCPUs (AMD EPYC, Intel Xeon).", "HSE06 single point, 4 runs (172 atoms): 580 to 1,245 s each on 16 vCPUs (AMD EPYC, Intel Xeon)."]}